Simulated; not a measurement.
{"formula": "Sc4ZnAl3", "space_group": "R-3m", "property": "orbital make-up of the electronic states", "method": {"name": "r²SCAN, with Löwdin's projections of the states", "program": "our DFT code", "known_error": "In our tests on 61 crystals, our DFT code and VASP agreed within 0.05 eV on a centre and 1 point on a share nine times in ten, but another choice of orbitals often changes a share by 10 to 60% of itself, and typically moves a centre by 0.1 eV, or by 0.3 for an early metal's d and 0.7 for a metal's p."}, "notes": ["Our DFT code projects the states on free atoms' orbitals, made orthogonal by Löwdin's method, and our own script averages over energy, so counts and shares are approximate.", "A shell's centre is the mean energy of the middle 80% of its filled states, over all its element's atoms, and its marks are the means around their 10% and 90% points. Its count includes its share of the bonds, so a formally empty shell has one too.", "In our tests against measurement (in arXiv:1505.05245 and arXiv:2007.11150), r²SCAN put the d states of Zn and Cd 1.6 to 3.2 eV too high.", "Energies are from the Fermi level, and states are counted down to −17 eV. A shell may have gaps between its marks, so its centre is a mean and needn't be a level. Weight in a distant band can pull a mark far out, and the centre too.", "Densities of states are of both spins, and are converged to about 5%, except beside narrow peaks and in dips. Those at the Fermi level are averaged over about 0.1 eV, so beside a steep edge they take in its tail.", "The rest of the states lies in shells that aren't named, such as most elements' outer s, or in no orbital, as between the atoms. Most metals' empty p shells aren't projected on, so their neighbours' counts and shares take in part of that weight.", "The d shell of Sc is wide enough to take in part of the neighbours' states, so its weight in the filled states and at the Fermi level can be too high."], "structure": {"cell": {"a": 4.757, "c": 23.313}, "sites": [["Sc", "6c", 0, 0, 0.1232], ["Sc", "6c", 0, 0, 0.3732], ["Zn", "3a", 0, 0, 0], ["Al", "3b", 0, 0, 0.5], ["Al", "6c", 0, 0, 0.2494]], "relaxed_in": "r²SCAN", "starting_structure": "a calculated one from the Alexandria database"}, "values": {"filled_shells": {"Sc 3d": {"electrons_per_atom": 2.0, "centre_eV": -1.72, "lower_mark_eV": -4.7, "upper_mark_eV": -0.3}, "Zn 3d": {"electrons_per_atom": 9.9, "centre_eV": -7.32, "lower_mark_eV": -7.4, "upper_mark_eV": -7.3}, "Al 3p": {"electrons_per_atom": 2.5, "centre_eV": -2.51, "lower_mark_eV": -5.6, "upper_mark_eV": -0.9}}, "states_at_the_fermi_level_per_eV_per_atom": 0.43, "mean_states_per_eV_per_atom_in_ranges_from_the_fermi_level": {"−1.5 to 0 eV": 0.56, "−0.3 to 0 eV": 0.53, "0 to 0.3 eV": 0.42, "0 to 1.5 eV": 0.93}, "shares_at_the_fermi_level_percent": {"Sc 3d": 77, "Al 3p": 12, "the rest": 10}, "states_at_the_fermi_level_per_eV_per_atom_of_its_element": {"Sc 3d": 0.67, "Zn 3d": 0.014, "Al 3p": 0.14}}, "ground_state": {"method": "r²SCAN", "program": "our DFT code", "energy_above_hull_meV_per_atom": 1, "magnetic_order": "none"}, "notes_on_the_results": {"notes": ["Within 1.5 eV of the Fermi level the density of states, per eV and atom and averaged over about 0.1 eV, is highest (1.53) at +1.40 eV. Within 1.5 eV of the Fermi level it is lowest (0.38) at +0.30 eV."]}, "run_times": {"this_property": ["Our DFT code, r²SCAN single point with density of states (8 atoms, 9×9×9 k-mesh, 16×16×16 k-mesh for the density of states): 18 s on 16 vCPUs (AMD EPYC)."]}}